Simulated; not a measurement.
{"formula": "Al2PuAmO6", "space_group": "I-42m", "property": "orbital make-up of the electronic states", "method": {"name": "r²SCAN+U (U = 1 eV on Pu), with Löwdin's projections of the states", "program": "dft", "known_error": "We haven't tested it with a U on an f shell, and without a U another choice of orbitals often changes a share by 10 to 60% of itself, and typically moves a centre by 0.1 eV, or by 0.3 for an early metal's d and 0.7 for a metal's p."}, "notes": ["The DFT code projects the states on free atoms' orbitals, made orthogonal by Löwdin's method, and our own script averages over energy, so counts and shares are approximate.", "A shell's centre is the mean energy of the middle 80% of its filled states, over all its element's atoms, and its marks are the means around their 10% and 90% points. Its count includes its share of the bonds, so a formally empty shell has one too.", "What a shell has below the lowest energy that is counted, as in the 2s bands of N, O and F, is left out, so its count can be short.", "Energies are from the Fermi level, and states are counted down to −12 eV. A shell may have gaps between its marks, so its centre is a mean and needn't be a level. Weight in a distant band can pull a mark far out, and the centre too.", "The U lowers the filled states of the shell that it acts on and raises the empty ones, so these figures depend on its size.", "In reality the 5f states of Pu and Am are much changed by spin–orbit coupling and by correlation, which are left out, so their figures are only a rough guide.", "Densities of states are of both spins, and are converged to about 5%, except beside narrow peaks and in dips. Those at the Fermi level are averaged over about 0.1 eV, so beside a steep edge they take in its tail.", "The rest of the states lies in shells that aren't named, such as most elements' outer s, or in no orbital, as between the atoms. Most metals' empty p shells aren't projected on, so their neighbours' counts and shares take in part of that weight.", "The d shells of Pu and Am are wide enough to take in part of the neighbours' states, so their weight in the filled states and at the Fermi level can be too high.", "The remaining notes are on the crystal's structure and ground state.", "Nearly all the compounds of Am from which the hull is built are copies of like elements' compounds, so a missing competing phase is likelier than usual.", "A partly filled 5f shell has several states in r²SCAN, and a calculation can end in one that is up to 0.1 eV per atom above the lowest, with another gap and another ranking of the magnetic orders. In our tests against measurement, r²SCAN bound trivalent americium too weakly, by about 0.8 eV for each Am atom, and tetravalent by 0.4. So it can make americium divalent where it really isn't.", "The ground state's moments on plutonium and americium are the spins alone, without the orbital moments that spin–orbit coupling brings. The real moments on plutonium and americium, and their order, may be quite different, or they may vanish.", "r²SCAN+U can choose the wrong magnetic order, or give one to a crystal that really has none."], "caution": "The crystal's structure or ground state is in some doubt; see the notes after the results.", "values": {"filled_shells": {"Al 3p": {"electrons_per_atom": 0.6, "centre_eV": -6.31, "lower_mark_eV": -8.0, "upper_mark_eV": -4.2}, "Pu 6d": {"electrons_per_atom": 1.2, "centre_eV": -5.17, "lower_mark_eV": -7.3, "upper_mark_eV": -3.2}, "Pu 5f": {"electrons_per_atom": 5.2, "centre_eV": -1.25, "lower_mark_eV": -3.0, "upper_mark_eV": -0.3}, "Am 6d": {"electrons_per_atom": 1.1, "centre_eV": -5.11, "lower_mark_eV": -7.3, "upper_mark_eV": -2.9}, "Am 5f": {"electrons_per_atom": 6.3, "centre_eV": -1.18, "lower_mark_eV": -2.7, "upper_mark_eV": -0.6}, "O 2p": {"electrons_per_atom": 5.0, "centre_eV": -4.62, "lower_mark_eV": -7.2, "upper_mark_eV": -2.8}}, "states_at_the_fermi_level_per_eV_per_atom": 0.18, "mean_states_per_eV_per_atom_in_ranges_from_the_fermi_level": {"−1.5 to 0 eV": 0.57, "−0.3 to 0 eV": 0.26, "0 to 0.3 eV": 0.32, "0 to 1.5 eV": 0.12}, "shares_at_the_fermi_level_percent": {"Am 5f": 65, "Pu 5f": 22, "O 2p": 9, "Am 6d": 1, "Pu 6d": 1, "the rest": 2}, "states_at_the_fermi_level_per_eV_per_atom_of_its_element": {"Al 3p": 0.0, "Pu 6d": 0.011, "Pu 5f": 0.39, "Am 6d": 0.022, "Am 5f": 1.19, "O 2p": 0.028}}, "structure": {"cell": {"a": 5.269, "c": 7.61}, "sites": [["Al", "4d", 0, 0.5, 0.25], ["Pu", "2a", 0, 0, 0], ["Am", "2b", 0, 0, 0.5], ["O", "4c", 0, 0.5, 0], ["O", "8i", 0.2107, 0.2107, 0.2499]], "relaxed_in": "r²SCAN+U (U = 1 eV on Pu)", "starting_structure": "a guess, made by putting other elements into another crystal's structure, with its cell estimated from like compounds, by learned potentials and a fit to DFT's volumes"}, "ground_state": {"method": "r²SCAN+U", "program": "dft", "energy_above_hull_meV_per_atom": 8, "magnetic_order": "ferromagnetic", "kind_of_order_is_decided_in_this_method": false}, "notes_on_the_results": {"notes": ["Within 1.5 eV of the Fermi level the density of states, per eV and atom and averaged over about 0.1 eV, is highest (1.23) at −1.45 eV. It stays above half of that from −1.73 to −1.32 eV, which reaches beyond those 1.5 eV. Unaveraged, it is under 0.002, as in a gap or a very light band, from about +0.37 to +1.27 eV.", "The remaining notes are on the crystal's structure and ground state.", "The crystal's relaxation began in space group Cm with 10 atoms in the primitive cell, and ended within 0.03 Å of the higher symmetry of space group I-42m.", "The magnetic order is undecided, since the lowest states are too close to rank with confidence.", "A distortion to a lower symmetry shifts atoms by up to 0.07 Å, which is averaged out in the structure that is given.", "The electrons with a U may settle in several states, and this is the lowest that a search found in this cell.", "r²SCAN puts the filled 5f levels of americium too high and the empty ones too low, which can close a gap, and then makes its magnetic order unreliable. Such salts are usually insulators, so the real crystal may well have a gap."]}, "run_times": {"this_property": ["r²SCAN+U single point with density of states (40 atoms, 147 k-points, 845-point k-mesh for the density of states, spin-polarised): 7.9 min on 16 vCPUs (Intel Xeon)."]}}